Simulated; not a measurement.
{"formula": "Tl3W2Cl9", "space_group": "P6_3/mmc", "property": "Bader charges", "method": {"name": "r²SCAN+U+rVV10 (U = 3 eV on W), with Bader's analysis of the density", "program": "our DFT code", "known_error": "In our tests on over 100 crystals, our DFT code's and VASP's mean charges of an element differed by 0.01 e in the median, and by about 0.3 e at most, in perchlorates, where our DFT code's match a calculation with all the electrons."}, "notes": ["A Bader charge is not an oxidation state: in a salt it's usually smaller, and in an alloy it also counts how the atoms share the space.", "Our own script averages the atoms' charges, and gives any maximum of the density on a bond between two like atoms of a non-metal or metalloid to those atoms.", "The values leave out spin–orbit coupling.", "The remaining notes are on the crystal's structure and ground state.", "The magnetic orders were compared without spin–orbit coupling, which is strong on W, and can change which is lowest.", "r²SCAN+U+rVV10 can choose the wrong magnetic order, or give one to a crystal that really has none."], "caution": "The crystal's structure or ground state is in some doubt; see the notes after the results.", "values": {"mean_charges_e": {"Tl": 0.79, "W": 1.74, "Cl": -0.65}, "mean_basin_volumes_Å3": {"Tl": 30.6, "W": 14.1, "Cl": 27.2}}, "structure": {"cell": {"a": 6.965, "c": 17.376}, "sites": [["Tl", "2b", 0, 0, 0.25], ["Tl", "4f", "1/3", "2/3", 0.0618], ["W", "4f", "1/3", "2/3", 0.6645], ["Cl", "6h", 0.4985, 0.997, 0.25], ["Cl", "12k", 0.1688, 0.3376, 0.5863]], "relaxed_in": "r²SCAN+U+rVV10 (U = 3 eV on W)", "starting_structure": "a calculated one from the Materials Cloud three-dimensional crystals database, as copied in the data set Massive Atomic Diversity"}, "ground_state": {"method": "r²SCAN+U+rVV10", "program": "our DFT code", "energy_above_hull_meV_per_atom": 0, "magnetic_order": "antiferromagnetic"}, "notes_on_the_results": {"notes": ["The remaining notes are on the crystal's structure and ground state.", "The crystal's relaxation began in space group P6_3/m with 28 atoms in the primitive cell, and ended within 0.03 Å of the higher symmetry of space group P6_3/mmc.", "The lowest calculated mixture of competing phases rests on the fitted energy of W, with which that metal's compounds are usually off by 0.1 eV for each of its atoms, and seldom by over 0.3. Alloys and other metal-rich compounds of W are left out in r²SCAN+U+rVV10, and one of them might lower the mixture.", "The ground state's band edges weren't searched for again with spin–orbit coupling, so its gap with that may be too wide.", "The gap in r²SCAN+U+rVV10 may be too narrow, but a U on Mo or W can also open a gap in a crystal that is really a metal.", "A U works against bonds between atoms of Mo or W, and favours moments in their place: in our tests with r²SCAN, it removed the pairs of MoO₂'s measured structure, and took the real La₂Mo₂O₇ from 9 to 67 meV per atom above the hull. Here such atoms have moments and lie near enough to bond, so those moments, the structure and any gap may be false, and the crystal may seem more stable than it is."]}, "run_times": {"this_property": ["Our DFT code, r²SCAN+U+rVV10 single point with Bader charges (56 atoms, 36 k-points, spin-polarised): 3.0 min on 16 vCPUs (AMD EPYC)."]}}